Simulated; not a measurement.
{"formula": "Hf4NiPd", "space_group": "P4/mcc", "property": "electric field gradients and quadrupole couplings", "method": {"name": "r²SCAN", "program": "our DFT code", "known_error": "In our tests on 74 crystals, 83 quadrupole couplings of various elements lay typically 10% from the measured ones, and within 25% four times in five, though small ones can be far off."}, "notes": ["The gradients are for atoms at rest. Vzz is the tensor's principal value of largest size. A coupling is the size of eQVzz/h, for the isotope's tabulated quadrupole moment Q (Stone, IAEA, INDC(NDS)-0833, 2021).", "Spin–orbit coupling is left out, which can move the gradients at and beside Hf. In our tests it moved some heavy elements' by next to nothing, and Bi's in Bi₂Se₃ by over half.", "The gradient at Pd is what is left of large parts that cancel. In our repeats of gradients over 0.3 × 10²¹ V/m² that passed our other checks, our DFT code's and VASP's sizes differed by over a quarter at 3 of 36 sites of Pd and 12 of 55 of Pt.", "The gradient at Ni is less sure than the known error says. In our repeats of gradients over 0.3 × 10²¹ V/m² that passed our other checks, our DFT code's and VASP's sizes differed by over a quarter at 17 of 48 sites of Ni and 12 of 44 of Ir, against 4% of all others."], "caution": "Some of these results are doubtful; see the notes after them.", "values": {"sites": {"Hf": {"Vzz_1e21_V_per_m2": 14.3, "asymmetry": 0.88, "Vzz_axis": "at right angles to c (towards a neighbouring Hf)", "isotope": "177Hf", "quadrupole_coupling_size_MHz": 1165, "highest_NQR_line_MHz": 229}, "Ni": {"Vzz_1e21_V_per_m2": 3.08, "asymmetry": 0.0, "isotope": "61Ni", "quadrupole_coupling_size_MHz": 12.1, "highest_NQR_line_MHz": 6.03}, "Pd": {"Vzz_1e21_V_per_m2": -6.98, "asymmetry": 0.0, "isotope": "105Pd", "quadrupole_coupling_size_MHz": 111, "highest_NQR_line_MHz": 33.4}}}, "structure": {"cell": {"a": 6.49, "c": 5.311}, "sites": [["Hf", "8m", 0.1527, 0.3297, 0], ["Ni", "2a", 0, 0, 0.25], ["Pd", "2c", 0.5, 0.5, 0.25]], "relaxed_in": "r²SCAN", "starting_structure": "a calculated one from the Alexandria database"}, "ground_state": {"method": "r²SCAN", "program": "our DFT code", "energy_above_hull_meV_per_atom": 35, "magnetic_order": "none"}, "notes_on_the_results": {"notes": ["At Ni and Pd, a coarser mesh of k-points may change the gradient by up to a quarter, or by 0.04 × 10²¹ V/m² where it is small.", "Where the asymmetry is near 1, Vzz's sign and axis say little."]}, "run_times": {"this_property": ["Our DFT code, r²SCAN single point with electric field gradients (12 atoms, 784 k-points): 25 s on 16 vCPUs (Intel Xeon).", "Our DFT code, r²SCAN single point with electric field gradients (12 atoms, 384 k-points): 30 s on 4 vCPUs (AMD EPYC).", "Together these used 8.7 vCPU-minutes."]}}